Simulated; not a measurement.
{"formula": "C32H16GeI4N8", "space_group": "P-1", "property": "Bader charges", "method": {"name": "r²SCAN+rVV10, with Bader's analysis of the density", "program": "our DFT code", "known_error": "In our tests on over 100 crystals, our DFT code's and VASP's mean charges of an element differed by 0.01 e in the median, and by about 0.3 e at most, in perchlorates, where our DFT code's match a calculation with all the electrons."}, "notes": ["Sites are numbered by element in the order of the structure's list, and are given only where an element's atoms differ by 0.05 e or more.", "A Bader charge is not an oxidation state: in a salt it's usually smaller, and in an alloy it also counts how the atoms share the space.", "Our own script averages the atoms' charges, and gives any maximum of the density on a bond between two like atoms of a non-metal or metalloid to those atoms.", "The values leave out spin–orbit coupling."], "caution": "The crystal's structure or ground state is in some doubt; see the notes after the results.", "structure": {"cell": {"a": 7.504, "b": 8.564, "c": 12.369, "alpha": 80.88, "beta": 75.36, "gamma": 81.63}, "sites": [["Ge", "1a", 0, 0, 0], ["C", "2i", 0.0117, 0.1702, 0.2974], ["C", "2i", 0.0362, 0.7055, 0.5381], ["C", "2i", 0.0397, 0.1646, 0.4047], ["C", "2i", 0.0597, 0.0537, 0.2196], ["C", "2i", 0.0822, 0.6959, 0.7532], ["C", "2i", 0.0891, 0.7312, 0.8621], ["C", "2i", 0.1316, 0.5716, 0.5883], ["C", "2i", 0.1533, 0.5634, 0.6974], ["C", "2i", 0.1788, 0.8025, 0.1724], ["C", "2i", 0.1852, 0.6697, 0.0286], ["C", "2i", 0.2664, 0.6442, 0.1971], ["C", "2i", 0.2689, 0.561, 0.1077], ["C", "2i", 0.3386, 0.5717, 0.2881], ["C", "2i", 0.3418, 0.4025, 0.1068], ["C", "2i", 0.4084, 0.4124, 0.2881], ["C", "2i", 0.41, 0.3292, 0.1988], ["N", "2i", 0.0037, 0.8836, 0.8756], ["N", "2i", 0.1333, 0.8148, 0.0696], ["N", "2i", 0.1452, 0.9112, 0.2412], ["N", "2i", 0.1671, 0.6316, 0.9334], ["H", "2i", 0.0219, 0.7082, 0.4527], ["H", "2i", 0.1174, 0.0627, 0.4417], ["H", "2i", 0.1889, 0.4722, 0.5409], ["H", "2i", 0.2246, 0.4596, 0.7372], ["H", "2i", 0.3403, 0.638, 0.3555], ["H", "2i", 0.3438, 0.3391, 0.0372], ["H", "2i", 0.4659, 0.205, 0.202], ["H", "2i", 0.4638, 0.35, 0.358], ["I", "2i", 0.3291, 0.114, 0.881], ["I", "2i", 0.4362, 0.0466, 0.6077]], "relaxed_in": "r²SCAN+rVV10", "starting_structure": "a measured one from the Crystallography Open Database"}, "values": {"mean_charges_e": {"Ge": 2.02, "C": 0.27, "N": -1.35, "H": 0.08, "I": -0.25}, "charges_of_unlike_sites_e": {"C1": -0.01, "C2": -0.03, "C3": 0.0, "C4": 1.11, "C5": -0.01, "C6": 1.11, "C7": -0.03, "C8": 0.0, "C9": 1.11, "C10": 1.11, "C11": -0.02, "C12": -0.01, "C13": -0.01, "C14": -0.01, "C15": -0.02, "C16": -0.02, "I1": -0.41, "I2": -0.09}, "mean_basin_volumes_Å3": {"Ge": 8.6, "C": 9.9, "N": 14.7, "H": 6.8, "I": 48.5}}, "ground_state": {"method": "r²SCAN+rVV10", "program": "our DFT code", "energy_above_hull_meV_per_atom": 242, "magnetic_order": "none"}, "notes_on_the_results": {"notes": ["The remaining notes are on the crystal's structure and ground state.", "In our tests on crystals of molecules, so narrow a gap in r²SCAN+rVV10 was typically 25 to 40% narrower than HSE06's, which may itself be too narrow."]}, "run_times": {"this_property": ["Our DFT code, r²SCAN+rVV10 single point with Bader charges (61 atoms, 60 k-points): 63 s on 16 vCPUs (Intel Xeon)."]}}